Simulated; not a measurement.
{"formula": "Mg3SeS2", "space_group": "Immm", "property": "point defect", "of": {"defect": "interstitial Se"}, "method": {"name": "DD-RSH-CAM supercell at one k-point, with the atoms held where r²SCAN left them after a search in PBEsol, and corrected for its size", "program": "VASP 6.6.1, with our DFT code for the band gap and the permittivities, and pydefect 0.10.1 for the correction", "known_error": "This sort of defect wasn't checked systematically, but donors' levels deeper than 0.1 eV were 0.4 eV from measured ones on average, and anion vacancies' 0.2 eV."}, "notes": ["Charges from +2 to −2 were calculated, in a supercell of 54 atoms whose images lie 11.2 Å apart. There, at one mean-value k-point, away from Γ, VASP relaxed 22 defect structures with PBEsol, and then, with r²SCAN, the best at each charge that the defect held. A relaxation stops, often at its first step in the second functional, once it is predicted to gain under 4 meV more in the first or 8 meV in the second, and that gain is counted. One that runs out of steps may have up to 50 meV left. The size correction (after Kumagai and Oba) uses a static permittivity of 15.5 to 17.0 by axis.", "The remaining notes are on the crystal's structure and ground state.", "The gap in r²SCAN is typically 20 to 30% too narrow, by our tests."], "caution": "Some of these results are doubtful; see the notes after them.", "structure": {"cell": {"a": 3.74, "b": 5.302, "c": 11.236}, "sites": [["Mg", "2a", 0, 0, 0], ["Mg", "4i", 0, 0, 0.3254], ["Se", "2d", 0.5, 0, 0.5], ["S", "4j", 0.5, 0, 0.1665]], "relaxed_in": "r²SCAN", "starting_structure": "a calculated one from the Alexandria database"}, "values": {"host_band_gap_eV": 3.77, "stable_charges": [2, 0], "further_charges_may_be_stable": true, "transition_levels": [{"charges": "+2/0", "above_valence_band_eV": 0.71, "below_conduction_band_eV": 3.07}]}, "ground_state": {"method": "r²SCAN", "program": "our DFT code", "energy_above_hull_meV_per_atom": 15, "magnetic_order": "none"}, "notes_on_the_results": {"notes": ["VASP then ran DD-RSH-CAM on three of the defect's structures and on the perfect cell, with the atoms held. Those are the states that were stable in r²SCAN or might become so, and the hybrid hasn't tested any other charge. The valence-band top is the perfect cell's highest level, moved by r²SCAN's step from its k-point to the true top, and the gap of 3.8 eV is DD-RSH-CAM's by our DFT code. DD-RSH-CAM's share of exact exchange falls from 100% at short range to 19% at long range, which is the inverse of the crystal's electronic permittivity, and is half way between at 0.4 Å.", "As the Fermi level rises through the gap, the defect's charge goes from +2 to 0. (+2/0) lies 0.71 eV above the valence-band top and 3.07 eV below the conduction-band bottom. It takes more than one electron at once, but there the charge +1 lies 0.04 eV higher, so near that a negative U isn't shown. No negative state was found to be stable in the gap.", "Counting from the valence-band top, the study from r²SCAN's energies, in HSE06's gap of 3.2 eV, has (+2/+1) at 0.35 eV; (+1/0) at 0.44 eV. That puts (+2/+1) 2.87 eV and (+1/0) 2.78 eV below HSE06's conduction-band bottom.", "At a charge of 0, it has 6 Mg at 2.62 to 2.92 Å and 1 S at 2.83 Å, and one S atom has moved 2.7 Å away from it. At a charge of +2, it has 1 S at 2.37 Å, 2 Se at 2.45 to 2.55 Å and 2 Mg at 2.46 to 2.62 Å, and one Mg atom has moved 0.9 Å away from it.", "Only its likeliest places were calculated, so a lower one may have been missed. At a charge of 0 it has pushed one S so far that it may have taken that atom's site, and left that atom as the interstitial. The two may then cost less apart. Only the nearest neighbours are listed, so longer bonds may be left out."]}, "run_times": {"this_property": ["Our DFT code, r²SCAN DFPT permittivity and Born charges with their ground state (6 atoms, 135 k-points, further k-points of its own for the field's response): 29 s on 4 vCPUs (AMD EPYC).", "Our DFT code, RPA@r²SCAN dielectric matrix at one q-point with its ground state (6 atoms, 9 k-points, 1,000 empty bands, 150 eV screening cutoff): 12 s on 16 vCPUs (AMD EPYC).", "Our DFT code, DD-RSH-CAM single point (6 atoms, 72 k-points): 19 s on 16 vCPUs (AMD EPYC).", "Our DFT code, DD-RSH-CAM's screened stand-in single point with band energies (6 atoms, 72 k-points, bands at 1 k-point): 22 s on 16 vCPUs (AMD EPYC).", "Our DFT code, r²SCAN single point (6 atoms, 72 k-points): 7 s on 4 vCPUs (AMD EPYC).", "Our DFT code, HSE06 single point with band energies (6 atoms, 72 k-points, bands at 1 k-point): 22 s on 16 vCPUs (AMD EPYC).", "Our DFT code, r²SCAN single point with band energies (6 atoms, 243 k-points, bands at 4 k-points): 10 s on 4 vCPUs (AMD EPYC).", "Our DFT code, r²SCAN DFPT Γ-point phonons, permittivity and Born charges with their ground state (6 atoms, 135 k-points, further k-points of its own for the field's response): 13 s on 16 vCPUs (AMD EPYC).", "pydefect, finite-size charge corrections, 20 runs: 2 s each on 4 vCPUs (Intel Xeon), summing to 40 s.", "Its runs, timed or not, include those on the perfect crystal, and the semilocal search for the defect's structures."]}}